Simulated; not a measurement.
{"formula": "Sr6YCr(BO3)6", "space_group": "R-3", "property": "pair of antisites", "of": {"defect": "Sr and Y on each other's sites", "charge": 0}, "method": {"name": "r²SCAN+U (U = 1 eV on Cr) supercell, relaxed in a fixed cell", "program": "dft", "known_error": "It wasn't checked against measurement; in our tests larger cells changed it by up to 0.52 eV, and may change it by more where the two atoms aren't neighbours or leave their sites."}, "notes": ["Only the neutral defect was calculated, though in a crystal with a gap a charged one may cost less.", "The remaining notes are on the crystal's structure and ground state.", "In our tests on oxides, the gap in r²SCAN with a U missed measured ones by 0.5 eV on average, and was about as often too wide as too narrow.", "r²SCAN+U can choose the wrong magnetic order, or give one to a crystal that really has none."], "caution": "Some of these results are doubtful; see the notes after them.", "structure": {"cell": {"a": 12.194, "c": 9.141}, "sites": [["Sr", "18f", 0.0426, 0.4716, 0.3049], ["Y", "3a", 0, 0, 0], ["Cr", "3b", 0, 0, 0.5], ["B", "18f", 0.057, 0.1923, 0.2414], ["O", "18f", 0.0071, 0.2632, 0.1908], ["O", "18f", 0.0326, 0.8715, 0.1509], ["O", "18f", 0.0432, 0.157, 0.3874]], "relaxed_in": "r²SCAN+U (U = 1 eV on Cr)", "starting_structure": "a calculated one from the Materials Cloud three-dimensional crystals database, as copied in the data set Massive Atomic Diversity"}, "values": {"energy_to_exchange_two_nearby_atoms_eV": 0.86}, "ground_state": {"method": "r²SCAN+U", "program": "dft", "energy_above_hull_meV_per_atom": 0, "magnetic_order": "ferromagnetic", "kind_of_order_is_decided_in_this_method": false}, "notes_on_the_results": {"notes": ["Two nearby atoms of unlike elements, from among B, Cr, Sr and Y, were exchanged in a ferromagnetic supercell of 128 atoms that repeats every 12.2 Å, and all atoms were relaxed in the fixed cell.", "The cheapest pair that stays exchanged is Sr–Y (4.55 Å), whose exchange takes 0.86 eV.", "The mean distance to the atoms that were nearest to each site goes from 2.66 to 2.50 Å with Y on Sr's site (8 O, which end at 2.32 to 2.95 Å) and from 2.27 to 2.48 Å with Sr on Y's site (6 O). Those atoms are each site's nearest before the swap, and needn't be so afterwards. The distances that shorten by 0.4 Å or more, to under 3.6 Å, are 1 O–O from 3.70 to 3.28 Å and 1 O–O from 4.03 to 3.43 Å.", "The crystal's gap in r²SCAN+U is 3.83 eV, and the swap leaves no level deep in it, and no free electrons or holes.", "With a U, electrons can settle in several states. Those beside the swap weren't fully searched, and no start moved an electron between atoms, so a lower state may have been missed.", "A learned potential (PET-OMat) gave DFT its first guesses, and found no other low minimum by pushing the atoms around this pair, leaving aside any in which it goes back. Also relaxed: Sr–Y (4.02 Å), 0.11 eV higher; Cr–Y (4.57 Å), 0.69 eV higher. B–Sr (2.90 Å) and B–Sr (3.04 Å) don't count, since on relaxing one of the two atoms goes back to its own site. Further pairs were relaxed only with that potential, which puts Cr–Sr (3.37 Å), B–Y (3.04 Å), B–Cr (3.15 Å) and B–Sr (2.95 Å) higher, though it can misrank them.", "The remaining notes are on the crystal's structure and ground state.", "The magnetic order is undecided, since the lowest states are too close to rank with confidence. The spins lie 7.7 Å or more apart and hardly couple, so they would be paramagnetic at all but the lowest temperatures."]}, "run_times": {"this_property": ["The learned potential PET-OMat, relaxations of a supercell with an antisite pair (128 atoms, 9 defect positions): 2.8 min on 16 vCPUs (Intel Xeon).", "r²SCAN+U relaxation in a fixed cell, 6 runs (128 atoms, 4 k-points, spin-polarised): from 52 s (5 steps) to 13 min (26 steps) on 16 vCPUs, summing to 29 min.", "r²SCAN+U single point, 4 runs (spin-polarised): from 15 s (32 atoms, 4×4×4 k-mesh) to 4.2 min (128 atoms, 16 k-points) on 16 vCPUs, summing to 7.2 min.", "r²SCAN+U single point (32 atoms, 16 k-points, spin-polarised): 28 s on 4 vCPUs (Intel Xeon).", "Together these used 10 vCPU-hours.", "Its runs, timed or not, include those on the perfect crystal."]}}